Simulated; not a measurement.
{"formula": "SrWO4", "space_group": "I4_1/a", "property": "point defect", "of": {"defect": "Li on Sr's site"}, "method": {"name": "r²SCAN supercell at one k-point, searched from several starting structures in PBEsol, corrected for its size, and set against HSE06's band edges", "program": "VASP 6.6.1, with our DFT code for the band edges and the permittivity, and pydefect 0.10.1 for the correction", "known_error": "Twenty-four acceptors' levels were 0.26 eV from measured ones on average, and mostly too deep, and localised holes were up to 0.8 eV too deep; formation energies were 0.5 eV off for Schottky and Frenkel pairs, nearly all in halides, and a like calculation of neutral oxygen vacancies was 0.8 eV off."}, "notes": ["Charges from +1 to −1 were calculated, in a supercell of 60 atoms whose images lie 10.5 Å apart. There, at one k-point, VASP relaxed eight defect structures with PBEsol, and then, with r²SCAN, the best at each charge that the defect held. A relaxation stops, often at its first step in the second functional, once it is predicted to gain under 4 meV more in the first or 8 meV in the second, and that gain is counted. One that runs out of steps may have up to 50 meV left. The size correction (after Kumagai and Oba) uses a static permittivity of 7.6 to 9.2 by axis.", "The remaining notes are on the crystal's structure and ground state.", "In a wide-gap oxide of Ti, V, Nb, Ta, Mo or W, the gap in r²SCAN is typically 0 to 15% below the measured edge of absorption, by our tests."], "caution": "Some of these results are doubtful; see the notes after them.", "structure": {"origin_choice": 2, "cell": {"a": 5.431, "c": 11.936}, "sites": [["Sr", "4a", 0, 0.25, 0.125], ["W", "4b", 0, 0.25, 0.625], ["O", "16f", 0.1411, 0.015, 0.7076]], "relaxed_in": "r²SCAN", "starting_structure": "a calculated one from the Materials Project"}, "values": {"host_band_gap_eV": 6.05, "stable_charges": [1, 0, -1], "transition_levels": [{"charges": "+1/0", "above_valence_band_eV": null, "below_conduction_band_eV": null}, {"charges": "0/-1", "above_valence_band_eV": 1.12, "below_conduction_band_eV": 4.92, "kind": "hole localised at the defect"}], "formation_energy_with_fermi_level_at_valence_band_top_eV": {"+1": 1.93, "0": 2.66, "-1": 3.79}, "formation_energy_with_fermi_level_in_mid_gap_eV": 0.76, "growth_for_these_energies": {"favours_the_defect": "most", "chemical_potentials_from_elements_at_0_K_eV": {"Li": -3.29, "Sr": -6.96}, "in_equilibrium_with": ["O₂ gas at 1000 K and 1 bar", "solid Li₂W₂O₇ from the Materials Project"]}, "unpaired_electrons": {"+1": 0, "0": 1, "-1": 0}, "capture_of_a_carrier": {"charge_before": 0, "captures": "electron", "zero_phonon_line_eV": 4.92, "relaxation_energy_eV": 0.95, "mean_phonon_energy_meV": 70, "huang_rhys_factor": 13.5, "classical_barrier_to_nonradiative_capture_eV": 4.17, "emission_peak_if_radiative_eV": 3.98, "emission_width_at_300_K_eV": 0.65}}, "ground_state": {"method": "r²SCAN", "program": "our DFT code", "energy_above_hull_meV_per_atom": 0, "magnetic_order": "none"}, "notes_on_the_results": {"notes": ["Aligned by the mean electrostatic potential, HSE06's valence-band top lies 0.72 eV below r²SCAN's, and its conduction-band bottom 0.44 eV above r²SCAN's, whose gap is 4.89 eV with the supercell's settings. These values leave out spin–orbit coupling, which narrows the ground state's gap by 0.05 eV. Unless it is said below, a deep level stays put while those edges move, so its depth changes by that edge's shift.", "The level (+1/0) isn't settled, since if the localised hole comes out too deep, it comes out too near the valence band. The crossing (+1/−1) doesn't depend on that, and lies 0.93 eV above the valence-band top. At the level (0/−1) the hole is localised on a single O (one with 1 Sr and 1 W neighbours). Its energy is taken from the orbital that it empties, in the distorted cell with that orbital filled, since r²SCAN would spread it out, and moves with the valence-band top from r²SCAN to HSE06.", "At a charge of −1, it has 4 O at 1.99 to 2.78 Å, where Sr had 8 O at 2.58 to 2.62 Å, and lies 0.8 Å off the site. At a charge of +1, it has 4 O at 2.00 to 2.69 Å, where Sr had 8 O at 2.58 to 2.62 Å, and lies 0.8 Å off the site, and one O atom has moved 1.1 Å off its site. At a charge of 0 the defect has the localised hole. 60% of its orbital is on one O, with 16% in all on two more O nearby. The first O's bond to W, of 1.77 Å, lengthens by 0.10 Å, and its bond to Sr, of 2.55 Å, lengthens by 0.18 Å.", "At a charge of 0 the defect can capture an electron from the conduction-band bottom, which frees 4.92 eV. The atoms then move, by 2.8 amu^½ Å in mass-weighted distance, and give 0.95 eV to phonons, so the emission peaks at 3.98 eV. Of that relaxation, 0.35 eV is the correction for the cell's size, mostly for the ions' polarisation beyond it. The motion and its forces are only those within the cell. By the forces that set off that motion, the phonons' mean energy is 70 meV, and so the Huang–Rhys factor is 13. That makes the band 0.61 eV wide at half its height in the cold, and 0.65 eV at 300 K. The two states' parabolas cross 4.2 eV up, which is the classical barrier to capture without light. Any error in HSE06's gap passes into these energies. Stiff modes rule the phonons' mean energy, so the Huang–Rhys factor is a lower bound. The electron is taken from its band's edge, though by this method it first traps itself in this crystal, by 0.86 eV, which would lower the zero-phonon line by as much. In our tests in GaN, this method's emission peaks were 0.15 to 0.9 eV too low.", "By this method a hole also traps itself in the perfect crystal, by 0.54 eV, so no more than the rest of its depth binds it to the defect.", "These numbers aren't settled, and are only for information. Counted from the valence-band top, the runs put the level (+1/0) at 0.74 eV.", "O₂ is taken as no richer than at 1000 K and 1 bar, and all else is at 0 K. With the Fermi level less than 2.26 eV below the conduction-band bottom its energy is below zero, so it would form until it had pushed the Fermi level back.", "The charge 0 is stable by only 0.19 eV, which is within this method's error, so it may not be stable at all. Places off the site weren't searched at a charge of −1, and so small an ion may lie lower at one. This Li has no valence electron left to give once the defect's charge is −1, so at +1 the further holes are on the host's atoms, some of which may have formed a new bond. Only the nearest neighbours are listed, so longer bonds may be left out. In such a compound of W, HSE06's gap may be too wide as well as too narrow, and the levels' depths err with it. The edges' error also passes into the formation energies of charged states, and of those with a shallow or localised carrier."]}, "run_times": {"this_property": ["Our DFT code, r²SCAN single point (12 atoms, 75 k-points): 4 s on 4 vCPUs (AMD EPYC).", "Our DFT code, HSE06 single point with band energies (12 atoms, 32 k-points, bands at 1 k-point): 25 s on 16 vCPUs (AMD EPYC).", "Our DFT code, r²SCAN single point with band energies (12 atoms, 128 k-points, bands at 4 k-points): 10 s on 4 vCPUs (Intel Xeon).", "Our DFT code, r²SCAN DFPT Γ-point phonons, permittivity and Born charges with their ground state (12 atoms, 75 k-points): 3.2 min on 16 vCPUs (AMD EPYC).", "pydefect, finite-size charge corrections, 16 runs: 2 to 3 s each on 4 vCPUs (AMD EPYC), summing to 36 s.", "Its runs, timed or not, include those on the perfect crystal, and any on an element, but not those behind its hull of competing phases."]}}